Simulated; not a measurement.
{"formula": "TaRh8", "space_group": "I4/mmm", "property": "electric field gradients and quadrupole couplings", "method": {"name": "r²SCAN", "program": "dft", "known_error": "In our tests on 74 crystals, 83 quadrupole couplings of various elements lay typically 10% from the measured ones, and within 25% four times in five, though small ones can be far off."}, "notes": ["The gradients are for atoms at rest. Vzz is the tensor's principal value of largest size. A coupling is the size of eQVzz/h, for the isotope's tabulated quadrupole moment Q (Stone, IAEA, INDC(NDS)-0833, 2021). A site's number counts its element's sites in the structure's order.", "Spin–orbit coupling is left out, which can move the gradients at and beside Ta. In our tests it moved some heavy elements' by next to nothing, and Bi's in Bi₂Se₃ by over half."], "caution": "Some of these results are doubtful; see the notes after them.", "values": {"sites": {"Ta": {"Vzz_1e21_V_per_m2": -1.24, "asymmetry": 0.0, "Vzz_axis": "along c", "isotope": "181Ta", "quadrupole_coupling_size_MHz": 95.0, "highest_NQR_line_MHz": 20.4}, "Rh1": {"Vzz_1e21_V_per_m2": -1.02, "asymmetry": 0.59}, "Rh2": {"Vzz_1e21_V_per_m2": 1.24, "asymmetry": 0.4}}}, "structure": {"cell": {"a": 8.142, "c": 3.827}, "sites": [["Ta", "2a", 0, 0, 0], ["Rh", "8h", 0.3355, 0.3355, 0], ["Rh", "8i", 0.3331, 0, 0]], "relaxed_in": "r²SCAN", "starting_structure": "a calculated one from the Open Quantum Materials Database"}, "ground_state": {"method": "r²SCAN", "program": "dft", "energy_above_hull_meV_per_atom": 22, "magnetic_order": "none"}, "notes_on_the_results": {"notes": ["By Löwdin's projections, Ta's d orbitals hold 3.81 electrons, and dxy + dx²−y² − (dxz + dyz)/2 − dz² is +0.03, with z along the axis of Vzz. These counts move charge from anions to cations, so they compare only between sites with like neighbours, and to about 0.03 electron. A positive imbalance makes Vzz more positive, but uneven p orbitals, which aren't counted, often outweigh it.", "At Rh1 and Rh2, a coarser mesh of k-points may change the gradient by up to a quarter, or by 0.04 × 10²¹ V/m² where it is small."]}, "run_times": {"this_property": ["r²SCAN single point with electric field gradients (9 atoms, 3,000 k-points): 11 s on 16 vCPUs (AMD EPYC).", "r²SCAN single point with electric field gradients (9 atoms, 1,536 k-points): 32 s on 4 vCPUs (AMD EPYC).", "r²SCAN single point (9 atoms, 648 k-points): 29 s on 4 vCPUs (AMD EPYC).", "Together these used 7.0 vCPU-minutes."]}}